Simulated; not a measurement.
{"formula": "InSbSe", "space_group": "Cm", "property": "doping limits", "method": {"name": "r²SCAN+rVV10 supercells of the charged native defects, at one k-point, corrected for their size, and set against HSE06's band edges", "program": "VASP 6.6.1, with our DFT code for the band edges and the permittivity, and pydefect 0.10.1 for the correction", "known_error": "Where two crystals' limits differed by 0.75 eV or more, the one with the lower value had reached the higher measured carrier density in 26 of 26 p-type pairs, mostly against three oxides, and 36 of 47 n-type ones, and in wide gaps the limits can be too hopeful by 0.7 eV or more."}, "notes": ["A limit is the Fermi level at which the first of these native defects costs nothing, and says nothing of whether a dopant dissolves or is shallow.", "The remaining notes are on the crystal's structure and ground state.", "The gap in r²SCAN+rVV10 is typically 20 to 30% too narrow, by our tests."], "caution": "Some of these results are doubtful; see the notes after them.", "values": {"host_band_gap_eV": 1.51, "p_type_limit_above_valence_band_eV": 0.19, "n_type_limit_below_conduction_band_eV": -0.21, "growth_for_these_limits": "the best for each doping"}, "structure": {"cell": {"a": 15.952, "b": 4.063, "c": 6.801, "beta": 114.14}, "sites": [["In", "2a", 0, 0, 0], ["In", "2a", 0.4903, 0, 0.4518], ["Sb", "2a", 0.1882, 0, 0.2714], ["Sb", "2a", 0.6816, 0, 0.5589], ["Se", "2a", 0.4206, 0, 0.7426], ["Se", "2a", 0.8943, 0, 0.2162]], "relaxed_in": "r²SCAN+rVV10", "starting_structure": "a calculated one from the Alexandria database"}, "ground_state": {"method": "r²SCAN+rVV10", "program": "our DFT code", "energy_above_hull_meV_per_atom": 29, "magnetic_order": "none"}, "notes_on_the_results": {"notes": ["The limits are from vacancies of In, Sb and Se; interstitial In, Sb and Se; the antisites In on Sb, In on Se, Sb on In, Sb on Se, Se on In and Se on Sb. Net charges are in brackets, with any spin. The elements' usual charges are no guide here, so each is taken with its electrons paired at growing charges of both signs, up to one that is too great for it, and beyond 4 only as far as its ions' full charges lead. Unpaired electrons are tried where one of those states has a level for them. A listed state needn't be the defect's stable one anywhere in the gap, and at a high charge may include carriers that the host traps beside it. A defect that rebuilds its bonds in a way that wasn't calculated may cost less, which would make a limit too hopeful. The supercell has 48 atoms, and its images lie 10.6 Å apart. There, at one mean-value k-point, away from Γ, VASP relaxed 230 defect structures with PBEsol, and then, with r²SCAN+rVV10, each defect's best at each charge that it held. A relaxation stops, often at its first step in the second functional, once it is predicted to gain under 4 meV more in the first or 8 meV in the second, and that gain is counted. One that runs out of steps may have up to 50 meV left. The size correction (after Kumagai and Oba) uses a static permittivity of 8.2 to 11.4 by axis.", "Aligned by the mean electrostatic potential, HSE06's valence-band top lies 0.16 eV below r²SCAN+rVV10's, and its conduction-band bottom 0.15 eV above r²SCAN+rVV10's, whose gap is 1.20 eV with the supercell's settings. These values leave out spin–orbit coupling, which narrows the ground state's gap by 0.05 eV. The chemical potentials are bounded by the crystal's competing phases, calculated in our DFT code with r²SCAN+rVV10 at 0 K. Any lower form of its own formula is ignored. These energies put the crystal 29 meV per atom above its competing phases of other formulas, which is within the functional's error, so it is taken as level with them, which narrows the chemical potentials' range or fixes them.", "p-type limit: 0.19 eV, counted from the valence-band top into the gap. With the Fermi level there, interstitial In (+) costs nothing. By HSE06's edges that is too near the edge to tell whether p-type doping is hindered. This is with chemical potentials, counted from the elements at 0 K, of −0.58 eV for In, 0.00 eV for Sb and −0.73 eV for Se, in equilibrium with elemental Sb, solid InSe from the Materials Project and solid In₂Se₃ from the Materials Project.", "In that growth, with the Fermi level at the valence-band top, the formation energies, in the order in which the donors would pin it, are −0.19 eV for interstitial In (+), −0.17 eV for interstitial In (2+, spin 1/2), 0.01 eV for interstitial In (3+), 0.06 eV for Se on Sb (+), 0.27 eV for interstitial Sb (3+), 0.36 eV for Sb on In (2+), 0.45 eV for interstitial Sb (2+, spin 1/2), 0.82 eV for In on Sb (2+), 0.44 eV for interstitial Se (+, spin 1/2), 1.58 eV for In on Se (3+), 0.56 eV for interstitial Sb (+), 2.47 eV for Sb on Se (4+, spin 1/2), 1.33 eV for interstitial Se (2+), 2.05 eV for Sb on Se (3+), 1.47 eV for In on Se (2+, spin 1/2), 1.73 eV for the Se vacancy (2+), 0.87 eV for Sb on In (+, spin 1/2), 1.05 eV for Sb on Se (+), 3.55 eV for Se on In (3+), 1.28 eV for In on Sb (+, spin 1/2), 1.37 eV for the Sb vacancy (+), 2.88 eV for Se on In (2+, spin 1/2), 1.54 eV for In on Se (+), 1.84 eV for the Se vacancy (+, spin 1/2), 2.29 eV for the In vacancy (+) and 2.67 eV for Se on In (+). Where a defect costs more at a greater charge, by these energies it never takes that charge with the Fermi level in the gap. For the In vacancy (3+), the In vacancy (2+), interstitial Se (4+), a lower form of Sb on Se (+) and a lower form of Sb on Se (3+) there is only a rough estimate from PBEsol, by which each would pin the Fermi level later. Interstitial In (+) has 3 Se at 3.04 to 3.22 Å and 3 Sb at 3.20 Å.", "n-type limit: −0.21 eV, counted from the conduction-band bottom into the gap, and so inside the band. Only with the Fermi level there would Sb on Se (−) cost nothing. By HSE06's edges that is too near the edge to tell whether n-type doping is hindered. This is in the same growth.", "In that growth, with the Fermi level at the conduction-band bottom, the formation energies, in the order in which the acceptors would pin it, are 0.21 eV for Sb on Se (−), 0.51 eV for interstitial Se (2−), 0.93 eV for the In vacancy (2−, spin 1/2), 1.50 eV for the In vacancy (3−), 1.72 eV for Se on In (3−), 1.28 eV for In on Sb (2−), 1.28 eV for the Se vacancy (2−), 1.33 eV for Sb on In (2−), 0.70 eV for interstitial Sb (−), 2.10 eV for the Sb vacancy (3−), 2.13 eV for interstitial Sb (3−), 0.73 eV for Se on Sb (−), 2.24 eV for Sb on In (3−, spin 1/2), 1.51 eV for the Sb vacancy (2−, spin 1/2), 3.03 eV for Sb on In (4−), 1.53 eV for interstitial Sb (2−, spin 1/2), 2.37 eV for interstitial In (3−), 0.81 eV for interstitial Se (−, spin 1/2), 2.61 eV for In on Se (3−), 0.90 eV for the Sb vacancy (−), 1.88 eV for Se on In (2−, spin 1/2), 1.05 eV for interstitial In (−), 1.05 eV for In on Sb (−, spin 1/2), 2.24 eV for In on Se (2−, spin 1/2), 1.25 eV for the Se vacancy (−, spin 1/2), 1.27 eV for the In vacancy (−), 1.32 eV for Sb on In (−, spin 1/2), 1.66 eV for Se on In (−) and 1.89 eV for In on Se (−). Where a defect costs more at a greater charge, by these energies it never takes that charge with the Fermi level in the gap. Sb on Se (−) has 3 In at 2.75 Å, where Se had 3 In at 2.64 Å, and lies 0.3 Å off the site.", "The Sb vacancy (3+), the Sb vacancy (2+), the Se vacancy (4+), the Se vacancy (3+), In on Sb (4+), In on Sb (3+), In on Se (5+), In on Se (4+), Sb on In (4+), Sb on In (3+), Sb on Se (2+), Se on Sb (3+) and Se on Sb (2+) are left out, since each doesn't hold that charge here, and takes electrons from the valence band or from distant atoms. The Se vacancy (4−), the Se vacancy (3−), interstitial In (2−), interstitial Se (4−), interstitial Se (3−), In on Sb (4−), In on Sb (3−), Sb on In (6−), Sb on In (5−), Sb on Se (3−), Sb on Se (2−), Se on In (5−), Se on In (4−), Se on Sb (3−) and Se on Sb (2−) are left out, since each doesn't hold that charge here, and gives electrons to the conduction band or to distant atoms. Whether a defect holds a charge was tested only in PBEsol or r²SCAN, so a state that is left out might be held with the Fermi level between r²SCAN's band edge and HSE06's. The n-type limit lies beyond r²SCAN's own band edge, so such a state could pin the Fermi level sooner. A hole or an electron in a wide orbital that is made of a band's own states is taken to move with that band's edge from r²SCAN to HSE06. The formation energies above include that change, which is 0.16 eV for the Se vacancy (+, spin 1/2), 0.32 eV for Sb on Se (3+), 0.16 eV for Sb on Se (4+, spin 1/2) and 0.31 eV for interstitial In (3−)."]}, "run_times": {"this_property": ["Our DFT code, r²SCAN single point, 2 runs (6 atoms): 10 s (48 k-points) and 21 s (192 k-points) on 4 vCPUs (AMD EPYC).", "Our DFT code, r²SCAN single point with band energies, 3 runs (6 atoms, 48 k-points): from 8 s (bands at 17 k-points) to 13 s (bands at 91 k-points) on 4 vCPUs (AMD EPYC), summing to 30 s.", "Our DFT code, HSE06 single point with band energies (6 atoms, 80 k-points, bands at 6 k-points): 2.9 min on 16 vCPUs (AMD EPYC).", "Our DFT code, r²SCAN single point with band energies (6 atoms, 135 k-points, bands at 4 k-points): 12 s on 4 vCPUs (AMD EPYC).", "Our DFT code, r²SCAN DFPT Γ-point phonons, permittivity and Born charges with their ground state (6 atoms, 80 k-points, 280-point k-mesh for the density and further k-points of its own for the field's response): 49 s on 16 vCPUs (AMD EPYC).", "pydefect, finite-size charge corrections, 288 runs: 2 to 3 s each on 4 vCPUs, summing to 10 min.", "Its runs, timed or not, include those on the perfect crystal, and any on an element, but not those behind its hull of competing phases."]}}